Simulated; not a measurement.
{"formula": "SrLuCuSe3", "space_group": "Cmcm", "property": "refractive index and optical absorption", "method": {"name": "r²SCAN by independent particles, moved to HSE06's gap, without excitons, local fields, phonons or spin–orbit coupling", "program": "dft", "known_error": "In our tests on 54 crystals with direct gaps over 1.2 eV, it missed the refractive index measured below the gap by 3% on average, while Abbe numbers were about a quarter too high, and absorption near the edge was often only half the measured."}, "notes": ["The onsets share the error of HSE06's gap. In our tests on 80 compounds of Cu or Ag, HSE06 missed the measured gap by 0.35 eV on average, and was usually too narrow.", "Coordinates of k are in the reciprocal axes of the conventional cell.", "The remaining notes are on the crystal's structure and ground state.", "r²SCAN puts Cu's and Ag's filled d levels too high, so such a compound's gap is typically 0.6 to 1.1 eV too narrow, and can close."], "caution": "Some of these results are doubtful; see the notes after them.", "values": {"refractive_index_at_long_wavelengths": 2.56, "electronic_permittivity": 6.55, "refractive_index_at_589_nm": 2.75, "refractive_index_at_589_nm_by_polarisation": {"along a": 2.78, "along b": 2.69, "along c": 2.77}, "birefringence_at_long_wavelengths": 0.07, "birefringence_at_589_nm": 0.09, "abbe_number": null, "onset_of_direct_absorption_at_1_per_μm_eV": 2.74, "onset_above_band_gap_eV": 0.79, "onset_of_direct_absorption_at_10_per_μm_eV": 3.73, "direct_absorption_at_589_nm_per_μm": 0, "efficiency_of_an_ideal_solar_cell_0.5_μm_thick_by_direct_absorption_percent": 8.2}, "structure": {"cell": {"a": 4.045, "b": 13.523, "c": 10.428}, "sites": [["Sr", "4c", 0, 0.2486, 0.25], ["Lu", "4a", 0, 0, 0], ["Cu", "4c", 0, 0.5288, 0.25], ["Se", "4c", 0, 0.923, 0.25], ["Se", "8f", 0, 0.3633, 0.563]], "relaxed_in": "r²SCAN", "starting_structure": "a calculated one from the Materials Project"}, "ground_state": {"method": "r²SCAN", "program": "dft", "energy_above_hull_meV_per_atom": 0, "magnetic_order": "none"}, "notes_on_the_results": {"notes": ["Every transition is moved up by 0.60 eV, which makes the least direct gap 2.18 eV, as in HSE06. The band gap in HSE06 is 1.94 eV, and without phonons nothing is absorbed between the two.", "The transition across r²SCAN's least direct gap, at the zone-boundary point k = (0, 1, 0), is forbidden or nearly so: its Kane energy 2|p|²/m is under 0.01 eV. The first transition at that point whose mean Kane energy is 1 eV or more lies 1.67 eV higher.", "Direct absorption that is under 1 per μm, but can still matter in a thick piece, begins at the least direct gap of 2.18 eV.", "Some polarisation reaches 1 per μm at 2.48 eV, and at 3.02 eV all of them do, a spread of 0.54 eV. By axis, it is first reached at 2.48 eV along a, 2.73 eV along b and 3.02 eV along c.", "Up to 9 eV, the mean ε₂, smoothed, has peaks of 12 at 4.3 eV and 8.7 at 7.5 eV.", "The mean index rises by 0.1707 from 656 to 486 nm, for an Abbe number of 10.2, which doesn't count, since the crystal absorbs at or near those wavelengths.", "Sunlight (AM1.5G) offers 15.9 mA/cm² above the band gap of 1.94 eV, of which a film 500 nm thick on a mirror, with no reflection at its front, absorbs 5.5 by direct transitions. With only the radiative loss of a perfect absorber with that gap, a film's efficiency would be 8.2%.", "Spin–orbit coupling, which is left out, narrows the band gap by 0.06 eV, and may move the onsets by as much."]}, "run_times": {"this_property": ["HSE06 single point with band energies (12 atoms, 81 k-points, bands at 3 k-points): 67 s on 16 vCPUs (AMD EPYC).", "r²SCAN single point with independent-particle optics, 2 runs (12 atoms, 81 k-points): 21 s (1 k-point for the optics, 41 empty bands) and 11 min (73 empty bands) on 4 vCPUs (AMD EPYC).", "Together these used 63 vCPU-minutes."]}}